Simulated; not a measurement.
{"formula": "BaCaBi4O8", "space_group": "R3m", "property": "spin–orbit splittings at the band edges", "method": {"name": "r²SCAN with spin–orbit coupling", "program": "dft", "known_error": "In our tests on 11 semiconductors with no atom heavier than tellurium, r²SCAN's split-off energies were typically 5% under the measured ones (in Carrier and Wei, arXiv:cond-mat/0403409), while its gaps are usually too narrow, and its spin splittings have had only one test against measurement (Sakano et al., arXiv:1205.3005)."}, "notes": ["The bands, and so the gap, were made self-consistent with spin–orbit coupling, with no atom moved.", "Coordinates of k are in the reciprocal axes of the conventional cell.", "The remaining notes are on the crystal's structure and ground state.", "The gap in r²SCAN is typically 20 to 30% too narrow, by our tests.", "With spin–orbit coupling a gap in r²SCAN is usually too narrow, so it needn't be nearer the real one than the gap without."], "values": {"r²SCAN_gap_without_the_coupling_eV": 1.59, "r²SCAN_gap_with_the_coupling_eV": 1.25, "valence_top_at": "near k = (0.47, 0.06, 0.48)", "conduction_bottom_at": "near k = (0.03, 0.03, 0)", "valence_spin_splitting_meV": 3, "valence_spin_splitting_coefficient_α_eV_Å": "under 0.05", "conduction_spin_splitting_meV": 66, "conduction_spin_splitting_coefficient_α_eV_Å": 0.67}, "structure": {"cell": {"a": 7.097, "c": 17.643}, "sites": [["Ba", "3a", 0, 0, 0], ["Ca", "3a", 0, 0, 0.3725], ["Bi", "3a", 0, 0, 0.7525], ["Bi", "9b", 0.1649, 0.8351, 0.2084], ["O", "3a", 0, 0, 0.1453], ["O", "3a", 0, 0, 0.6288], ["O", "9b", 0.1555, 0.8445, 0.4518], ["O", "9b", 0.191, 0.809, 0.9438]], "relaxed_in": "r²SCAN", "starting_structure": "a calculated one from the Alexandria database"}, "ground_state": {"method": "r²SCAN", "program": "dft", "energy_above_hull_meV_per_atom": 129, "magnetic_order": "none"}, "notes_on_the_results": {"notes": ["Without the coupling, neither edge is a threefold level that lies clear of the other bands, so no split-off energy is given.", "Spins at the valence edge: the band's two branches lie 2.7 meV apart. The edge lies 0.050 Å⁻¹ from the zone-boundary point k = (0.5, 0, 0.5), where time reversal makes them meet, and under 1 meV higher than the band there. Near that point they have no splitting that is linear in k, or one with a coefficient under 0.05 eV Å. The fit gives about 0.048, which is too small to be resolved here.", "Spins at the conduction edge: the band's two branches lie 66 meV apart. The edge lies 0.049 Å⁻¹ from Γ, where time reversal makes them meet, and 17 meV lower than the band there. Near Γ they part by 2αk, with a linear coefficient α of 0.67 eV Å across [0 0 1] and next to nothing along it. The spins circle round the point at right angles to k, in Rashba's pattern. Their component along any one axis makes up at most 50% of their squared length, with each direction of k weighted by its splitting squared. Rashba's pattern makes up 100% of the spins' squared length, with the same weights."]}, "run_times": {"this_property": ["r²SCAN+SOC single point with band energies (14 atoms, 50 k-points, with a search for the band edges over many further k-points): 50 s on 16 vCPUs (AMD EPYC)."]}}